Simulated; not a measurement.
{"formula": "AlN", "crystal": "AlN", "space_group": "P6_3mc", "property": "how much a point defect lowers the lattice thermal conductivity", "of": {"defect": "C on N's site", "site": "2b (0.3333, 0.6667, 0.3833)", "charge": -1, "unpaired_electrons": 0, "guest's_distance_from_that_site_in_r²SCAN_Å": 0.03, "masses_amu": {"C": 12.0, "N": 14.0}, "1e20_per_cm3_as_percent_of_the_atoms": 0.1}, "series": ["Defects on N's site in AlN, at a charge of −1, as scatterers of heat", "C on N's site in AlN, at each charge, as a scatterer of heat", "C on N's site in different crystals, at a charge of −1, as a scatterer of heat"], "method": {"programs": "VASP 6.6.1 for the forces, phono3py 4.13 for three-phonon scattering and the Boltzmann equation, FourPhonon 1.3 for four-phonon scattering, and our own scripts for the sum over the three lowest branches, isotope scattering (by Tamura's formula), relaxations, force constants and T-matrix", "steps": ["The defect's spin and starting structure were taken from a separate search of ours in VASP, among several structures. By that search's energies in r²SCAN, set against HSE06's band edges, this is its stable charge for Fermi levels from 1.88 to 5.6 eV above the valence-band top, in a gap of 5.6 eV.", "It was relaxed in r²SCAN in supercells of 72 and 192 sites, and from r²SCAN's structure in HSE06 and in PBEsol in 72, each at that method's own lattice constants, in a uniform background charge. Since one k-point can distort a defect in the small supercell, r²SCAN relaxed it there with 3 symmetric ones, and the force that one alone then leaves was taken out of the other two methods' relaxations. Its distances and stretching constants are given for the large supercell in r²SCAN, and for the small one in the other two.", "In each of those, force constants were calculated for the guest and its first neighbours, and for any far-moved or spin-bearing atoms and their neighbours, by moves of ±0.02 Å, with symmetry used for equivalent atoms. In r²SCAN's small supercell that was done for the nearest 18 atoms, out to about the second neighbours, and every method takes the outer ones' part from there. HSE06 and PBEsol take the change from the small supercell to the large one from r²SCAN. Further out, to about 9 Å, the change in the force constants comes from the defect's strain and the pure crystal's third-order constants.", "Each phonon's rate of scattering is the T-matrix's, which holds to all orders for one defect in an endless crystal (after Mingo and others, 2010). It's averaged over the defect's orientations, multiplied by the concentration, and added to the phonon's other rates. A rate that is given for a frequency is a weighted mean over the phonons within about 12% of it, each scaled to it as the fourth power (or within about 20% and as the square, for the pure crystal's). So near a sharp resonance it can be far from the rate at that very frequency. Mass and bonds interfere, so their separate parts don't add up to the whole. A resonance here is a frequency at which one scattering channel's phase shift rises through an odd multiple of π/2, where that channel scatters as strongly as it can. It may be sharp or very broad, and is counted only if the shift goes on by at least 0.1π before it falls back. The shifts are found with the crystal's spectrum smoothed over about 0.2% of its highest frequency, so a resonance that needs a sharper feature of that spectrum, such as a flat band's edge, isn't counted. In 200 tests on coarser grids of frequencies and wavevectors, 96% gave the same result within 3%. In the others the lowest resonance moved by up to 60%, or was found on only one grid.", "The pure crystal was relaxed in each method, at 0 K and with no thermal expansion. HSE06's was relaxed in r²SCAN with the hybrid's change in the forces and stress added, as found in a supercell of 72 atoms.", "Its harmonic force constants come from moving each atom by ±0.02 Å, in r²SCAN in a supercell of 192 atoms. HSE06's and PBEsol's are those, plus the method's own difference from r²SCAN in 72 atoms. Each supercell has one k-point, away from Γ, and a cutoff of 420 eV. The dipoles' long-range part has VASP's Born charges in PBEsol, and the electronic permittivity in r²SCAN from our DFT code. It's multiplied by 1.01 in HSE06 and 0.92 in PBEsol, as fitted to their distant force constants.", "Its third- and fourth-order constants were fitted to the forces in small, randomly shaken supercells, in r²SCAN and in PBEsol. HSE06 has no fit of its own. It takes r²SCAN's, with the third order multiplied by 0.99, the ratio of the two methods' cubic forces in one shaken supercell.", "The conductivity is the lattice's alone, with three-phonon, four-phonon and natural isotope scattering, and is a mean over directions unless one is named. Relaxation times were summed over a mesh of 10,625 wavevectors, except in the three lowest branches, which our own script summed over 6,000 distinct ones that crowd towards Γ. There the three- and four-phonon rates are interpolated, with the three-phonon ones near Γ calculated on meshes two and four times as fine. For longer waves than were calculated, both are taken to fall as the square of the frequency. What the full solution of the Boltzmann equation adds to the relaxation times' result was taken from a mesh of 2,025 wavevectors, and the tunnelling between branches was added."], "known_error": "This method missed our pass mark against measurements at 300 K. For 11 impurities that give few free carriers, r²SCAN's added thermal resistivity is typically off by a factor of 1.6, either way, where the mark was 1.5. The worst three are off by 2.5 to 3, and the conductivity itself typically by 22%. Of 21 pairs of their samples that differ clearly, 15 are in the right order. A twelfth impurity gave no result. It's much worse for dopants that give free carriers. For five in Si, 3C-SiC and GaN, the measured added resistivity is typically four times r²SCAN's, and can be far more, probably because the carriers' own scattering is left out. So these values aren't those of a crystal with that many free carriers. The change in the force constants is cut off beyond the nearest atoms, in every method alike. Against r²SCAN's own forces for a frozen sound wave, on ten dopants, that put the bonds' part of the scattering off by about 10% in the middle of the acoustic band, and by a typical factor of 1.5 (2.7 at worst) at the lowest frequencies tested, either way. Against published calculations of 12 defects, r²SCAN's added resistivity is within 40% for nine. For three shallow dopants it's about two to four times smaller than theirs, which we haven't explained."}, "results": {"r²SCAN": {"mean_conductivity_at_300_K_without_free_carriers_W_per_m_K": {"pure": 339, "1e17 per cm³": 339, "1e18 per cm³": 339, "1e19 per cm³": 334, "1e20 per cm³": 298, "1e21 per cm³": 181}, "defects_per_cm3_that_lower_it_by": {"a tenth": 7.8e+19, "half": "over 1e21"}, "with_1e20_defects_per_cm3": {"fall_at_300_K_percent": 12, "added_thermal_resistivity_at_300_K_m_K_per_kW": 0.41, "conductivity_at_300_K_with_part_of_the_scattering_W_per_m_K": {"the change of mass alone": 338, "the change of the bonds alone": 294}, "other_conductivities_W_per_m_K": {"across c, at 300 K": {"pure": 347, "with_defects": 307}, "along c, at 300 K": {"pure": 324, "with_defects": 280}, "at 200 K": {"pure": 724, "with_defects": 564}, "at 400 K": {"pure": 219, "with_defects": 200}, "at 600 K": {"pure": 129, "with_defects": 122}, "with boundaries that limit free paths to 20 nm, at 300 K": {"pure": 36.8, "with_defects": 35.0}, "with boundaries that limit free paths to 100 nm, at 300 K": {"pure": 103, "with_defects": 92.9}, "with boundaries that limit free paths to 1000 nm, at 300 K": {"pure": 227, "with_defects": 196}}, "below_which_half_of_the_heat_is_carried_by_relaxation_times_at_300_K": {"frequency_THz": {"pure": 5.4}, "free_path_nm": {"pure": 280}}, "mean_scattering_rates_of_phonons_at_300_K_per_ns": {"2 THz": {"by_the_defects": 0.041, "by_their_mass_alone": 0.0006, "by_their_bonds_alone": 0.042, "in_the_pure_crystal": 3.2}, "3 THz": {"by_the_defects": 0.26, "by_their_mass_alone": 0.003, "by_their_bonds_alone": 0.27, "in_the_pure_crystal": 7.0}, "4 THz": {"by_the_defects": 0.96, "by_their_mass_alone": 0.0094, "by_their_bonds_alone": 1.0, "in_the_pure_crystal": 13}, "6 THz": {"by_the_defects": 8.5, "by_their_mass_alone": 0.051, "by_their_bonds_alone": 10, "in_the_pure_crystal": 32}, "8 THz": {"by_the_defects": 27, "by_their_mass_alone": 0.25, "by_their_bonds_alone": 28, "in_the_pure_crystal": 63}, "12 THz": {"by_the_defects": 11, "by_their_mass_alone": 0.16, "by_their_bonds_alone": 11, "in_the_pure_crystal": 150}}}, "lowest_resonance": "none up to 13 THz, below which over 90% of the pure crystal's heat is carried", "the_guest's_neighbours": [{"to": "3 Al", "distance_Å": 1.88, "stretching_constant_eV_per_Å2": 13.7}, {"to": "1 Al", "distance_Å": 1.91, "stretching_constant_eV_per_Å2": 12.2}], "N's_neighbours_in_the_pure_crystal": [{"to": "3 Al", "distance_Å": 1.89, "stretching_constant_eV_per_Å2": 9.0}, {"to": "1 Al", "distance_Å": 1.9, "stretching_constant_eV_per_Å2": 8.2}], "principal_stiffnesses_against_moving_that_atom_alone_eV_per_Å2": {"C": [24.2, 27.2, 27.3], "N in the pure crystal": [21.3, 22.4, 22.4]}}, "HSE06": {"mean_conductivity_at_300_K_without_free_carriers_W_per_m_K": {"pure": 334, "1e17 per cm³": 334, "1e18 per cm³": 334, "1e19 per cm³": 329, "1e20 per cm³": 293, "1e21 per cm³": 177}, "defects_per_cm3_that_lower_it_by": {"a tenth": 7.7e+19, "half": "over 1e21"}, "with_1e20_defects_per_cm3": {"fall_at_300_K_percent": 12, "added_thermal_resistivity_at_300_K_m_K_per_kW": 0.42, "conductivity_at_300_K_with_part_of_the_scattering_W_per_m_K": {"the change of mass alone": 333, "the change of the bonds alone": 290}, "other_conductivities_W_per_m_K": {"across c, at 300 K": {"pure": 342, "with_defects": 302}, "along c, at 300 K": {"pure": 320, "with_defects": 276}, "at 200 K": {"pure": 712, "with_defects": 554}, "at 400 K": {"pure": 216, "with_defects": 198}, "at 600 K": {"pure": 127, "with_defects": 120}, "with boundaries that limit free paths to 20 nm, at 300 K": {"pure": 36.8, "with_defects": 34.9}, "with boundaries that limit free paths to 100 nm, at 300 K": {"pure": 102, "with_defects": 92.1}, "with boundaries that limit free paths to 1000 nm, at 300 K": {"pure": 224, "with_defects": 194}}, "below_which_half_of_the_heat_is_carried_by_relaxation_times_at_300_K": {"frequency_THz": {"pure": 5.3}, "free_path_nm": {"pure": 280}}, "mean_scattering_rates_of_phonons_at_300_K_per_ns": {"2 THz": {"by_the_defects": 0.046, "by_their_mass_alone": 0.00061, "by_their_bonds_alone": 0.047, "in_the_pure_crystal": 3.3}, "3 THz": {"by_the_defects": 0.28, "by_their_mass_alone": 0.003, "by_their_bonds_alone": 0.3, "in_the_pure_crystal": 7.1}, "4 THz": {"by_the_defects": 1.0, "by_their_mass_alone": 0.0095, "by_their_bonds_alone": 1.1, "in_the_pure_crystal": 14}, "6 THz": {"by_the_defects": 9.2, "by_their_mass_alone": 0.052, "by_their_bonds_alone": 11, "in_the_pure_crystal": 32}, "8 THz": {"by_the_defects": 26, "by_their_mass_alone": 0.25, "by_their_bonds_alone": 28, "in_the_pure_crystal": 65}, "12 THz": {"by_the_defects": 11, "by_their_mass_alone": 0.16, "by_their_bonds_alone": 12, "in_the_pure_crystal": 150}}}, "lowest_resonance": "none up to 13 THz, below which over 90% of the pure crystal's heat is carried", "the_guest's_neighbours": [{"to": "3 Al", "distance_Å": 1.88, "stretching_constant_eV_per_Å2": 13.7}, {"to": "1 Al", "distance_Å": 1.91, "stretching_constant_eV_per_Å2": 11.7}], "N's_neighbours_in_the_pure_crystal": [{"to": "3 Al", "distance_Å": 1.89, "stretching_constant_eV_per_Å2": 8.8}, {"to": "1 Al", "distance_Å": 1.9, "stretching_constant_eV_per_Å2": 7.9}], "principal_stiffnesses_against_moving_that_atom_alone_eV_per_Å2": {"C": [23.9, 27.1, 27.1], "N in the pure crystal": [21.2, 22.4, 22.4]}}, "PBEsol": {"mean_conductivity_at_300_K_without_free_carriers_W_per_m_K": {"pure": 308, "1e17 per cm³": 308, "1e18 per cm³": 308, "1e19 per cm³": 303, "1e20 per cm³": 266, "1e21 per cm³": 155}, "defects_per_cm3_that_lower_it_by": {"a tenth": 6.7e+19, "half": "over 1e21"}, "with_1e20_defects_per_cm3": {"fall_at_300_K_percent": 14, "added_thermal_resistivity_at_300_K_m_K_per_kW": 0.52, "conductivity_at_300_K_with_part_of_the_scattering_W_per_m_K": {"the change of mass alone": 307, "the change of the bonds alone": 263}, "other_conductivities_W_per_m_K": {"across c, at 300 K": {"pure": 314, "with_defects": 273}, "along c, at 300 K": {"pure": 297, "with_defects": 252}, "at 200 K": {"pure": 644, "with_defects": 486}, "at 400 K": {"pure": 201, "with_defects": 182}, "at 600 K": {"pure": 118, "with_defects": 111}, "with boundaries that limit free paths to 20 nm, at 300 K": {"pure": 35.5, "with_defects": 33.6}, "with boundaries that limit free paths to 100 nm, at 300 K": {"pure": 97.6, "with_defects": 87.3}, "with boundaries that limit free paths to 1000 nm, at 300 K": {"pure": 211, "with_defects": 180}}, "below_which_half_of_the_heat_is_carried_by_relaxation_times_at_300_K": {"frequency_THz": {"pure": 5.2}, "free_path_nm": {"pure": 260}}, "mean_scattering_rates_of_phonons_at_300_K_per_ns": {"2 THz": {"by_the_defects": 0.065, "by_their_mass_alone": 0.0007, "by_their_bonds_alone": 0.067, "in_the_pure_crystal": 3.7}, "3 THz": {"by_the_defects": 0.4, "by_their_mass_alone": 0.0035, "by_their_bonds_alone": 0.43, "in_the_pure_crystal": 7.8}, "4 THz": {"by_the_defects": 1.5, "by_their_mass_alone": 0.011, "by_their_bonds_alone": 1.6, "in_the_pure_crystal": 15}, "6 THz": {"by_the_defects": 19, "by_their_mass_alone": 0.066, "by_their_bonds_alone": 22, "in_the_pure_crystal": 36}, "8 THz": {"by_the_defects": 21, "by_their_mass_alone": 0.25, "by_their_bonds_alone": 22, "in_the_pure_crystal": 70}, "12 THz": {"by_the_defects": 11, "by_their_mass_alone": 0.16, "by_their_bonds_alone": 12, "in_the_pure_crystal": 180}}}, "lowest_resonance": "none up to 12 THz, below which over 90% of the pure crystal's heat is carried", "the_guest's_neighbours": [{"to": "3 Al", "distance_Å": 1.89, "stretching_constant_eV_per_Å2": 13.4}, {"to": "1 Al", "distance_Å": 1.91, "stretching_constant_eV_per_Å2": 11.4}], "N's_neighbours_in_the_pure_crystal": [{"to": "3 Al", "distance_Å": 1.89, "stretching_constant_eV_per_Å2": 8.8}, {"to": "1 Al", "distance_Å": 1.9, "stretching_constant_eV_per_Å2": 7.9}], "principal_stiffnesses_against_moving_that_atom_alone_eV_per_Å2": {"C": [22.4, 25.6, 25.6], "N in the pure crystal": [19.9, 21.1, 21.1]}}}, "agreement": "At 300 K, 1e20 of these defects per cm³ lower the mean conductivity by 12% in r²SCAN, 12% in HSE06 and 14% in PBEsol. So the methods roughly agree on the added resistivity, whose largest value is 1.26 times the smallest. Beside that of the N that it replaces, the guest's mean stiffness is 19% higher in r²SCAN, 19% higher in HSE06 and 19% higher in PBEsol. In every method the change of the bonds alone scatters more than that of mass. None of them has a resonance in the range that was searched.", "structure": {"host": {"cell_in_Å": {"r²SCAN": {"a": 3.105, "c": 4.976}, "HSE06": {"a": 3.104, "c": 4.975}, "PBEsol": {"a": 3.113, "c": 4.982}}, "sites_in_r²SCAN": [["Al", "2b", 0.3333, 0.6667, 0.0017], ["N", "2b", 0.3333, 0.6667, 0.3833]], "starting_structure": "a measured one from the Crystallography Open Database"}, "the_guest's_place_in_r²SCAN_as_fractions_of_the_cell": [0.333, 0.666, 0.39], "nearby_atoms_in_r²SCAN_in_Å_from_the_guest_with_x_along_a_and_y_in_the_plane_of_a_and_b": [["C", 0.0, 0.0, 0.0], ["Al", 1.56, -0.9, 0.57], ["Al", 0.0, 1.8, 0.57], ["Al", -1.55, -0.9, 0.57], ["Al", 0.0, 0.0, -1.91], ["Al", 0.0, 0.0, 2.98], ["N", 1.58, -0.91, 2.49], ["N", 0.0, 1.83, 2.49], ["N", -1.58, -0.91, 2.49], ["N", 1.57, -0.9, -2.55], ["N", 0.0, 1.81, -2.55], ["N", -1.56, -0.9, -2.55], ["N", -1.56, 2.72, -0.03], ["N", 1.57, -2.71, -0.03], ["N", 3.14, -0.01, -0.03], ["N", 1.56, 2.72, -0.03], ["N", -3.14, -0.01, -0.03], ["N", -1.57, -2.71, -0.03]]}, "notes": {"on all the methods": ["These values are for this defect alone, spread at random, with no clusters or precipitates. The higher concentrations may be far more than the crystal can dissolve.", "A charged defect comes with free carriers or with other defects that balance its charge, and their own scattering is left out, as is any heat that carriers conduct. For a shallow dopant, the free carriers can scatter more than the dopant does.", "The charge's pull on the ions is included only within the supercell. In 16 tests in r²SCAN, carrying it on to 11 Å by Coulomb's law typically raised the added resistivity by about 10% (from −4 to +21%), so it's probably a little low here, unless other charges screen that pull. The rates at the lowest frequencies typically rose by half, and at most nearly threefold, while some others fell. In 56 more tests it moved the lowest resonance by over 10% in about a tenth, and at most by a factor of two.", "Spin–orbit coupling is left out.", "In r²SCAN, the added resistivity at 1e20 per cm³ changes by 1.4% without the finest mesh of wavevectors, by relaxation times, and by 27% if the second neighbours' own force constants come from the strain alone. So the change in the bonds reaches far, and some of it probably lies beyond the atoms that were moved.", "The pure crystal's own force constants and scattering rates were calculated once beforehand, in 203 core-hours, which the runs below leave out.", "VASP prints its BRMIX warning once in a charged cell's first, rough run, since that starts from neutral atoms' density. That one is harmless."]}, "run_times": ["r²SCAN relaxation in VASP, 2 runs (72 to 192 atoms): 342 to 627 s each on 32 vCPUs (AMD EPYC).", "r²SCAN relaxation in VASP (72 atoms): 59 s on 16 vCPUs (AMD EPYC).", "r²SCAN force constants in VASP (72 atoms): 1,420 s on 16 vCPUs (AMD EPYC).", "the change in the force constants, and the supercell's stability, 4 runs: 2 s each on 4 vCPUs (AMD EPYC, Intel Xeon).", "r²SCAN force constants in VASP, 2 runs (192 atoms): 1,200 to 2,155 s each on 32 vCPUs (AMD EPYC).", "the T-matrix, and the Boltzmann equation in phono3py, 3 runs: 203 to 332 s each on 16 vCPUs (Intel Xeon).", "the scattering's phase shifts, for any resonances, 3 runs: 81 to 90 s each on 16 vCPUs (AMD EPYC, Intel Xeon).", "HSE06 relaxation in VASP (72 atoms): 204 s on 16 vCPUs (AMD EPYC).", "HSE06 force constants in VASP (72 atoms): 1,065 s on 16 vCPUs (Intel Xeon).", "PBEsol relaxation in VASP (72 atoms): 56 s on 16 vCPUs (AMD EPYC).", "PBEsol force constants in VASP (72 atoms): 319 s on 16 vCPUs (Intel Xeon)."]}